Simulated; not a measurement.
{"material": "amorphous SiO₂/largely crystalline HfO₂ with an oxide layer of 75% Ga and 25% Eu", "family": "dipole layers between amorphous silica and largely crystalline hafnia", "design": {"dopant": "Eu", "codopant": "Ga", "share": 75}, "added_cations_1e14_per_cm2": {"Eu": 1.81, "Ga": 5.44}, "method": "Learned potentials made this structure. NEP89 quenched the two films, and PET-MAD relaxed them, and then, with every mass set to 25 u, melted the middle of the stack at 5000 K, held it at 3200 K for 4.5 ps, cooled it to 1400 K in 9 ps and then to 100 K, and relaxed it. r²SCAN in VASP at 420 eV (PAW, Γ point, dipole correction) then relaxed it for up to 12 steps, towards 0.12 eV/Å. Atoms tagged 0 stayed where the potentials put them, and those tagged 2 moved as one body. A threshold shift is the vacuum step of a blank, which is the same stack with a layer of HfO₂, less this stack's. The learned potential is poor for open 4f shells, so it melted Y in place of Eu, and only the DFT relaxation tells the two apart. There Eu is trivalent, with its 4f electrons held in the core, so their levels are left out of the gap. Our DFT code has no PAW file of Eu, Gd or Yb with 4f in the core, so VASP calculated these cells. The undoped ones are our DFT code's.", "check_against_measurements": "This method missed its check: for six elements, differences between mean shifts were 0.32 V off, where 0.25 was allowed and predicting no change gives 0.44. That supports a large change's direction, and not its size. The other quantities are unchecked. No measured shift was compared for Eu. No measured shift was compared for Ga.", "limits": "There is no silicon channel, gate metal or fixed charge, and the layer was put at the interface by hand. The potentials have no explicit long-range electrostatics. PET-MAD's energies favour large dipoles more than r²SCAN's do, so it probably exaggerates differences between layers. The slab's free faces can set its gap. The melt's height is fixed by an assumed volume for each oxide, which the added thickness mostly repeats.", "note": "This is one small glass. Its step scatters from glass to glass by 0.6 to 1.2 V, depending on the layer, so only the mean of many is a prediction. A state's shares are of its weight inside VASP's PAW spheres, and another division would give other shares.", "zero_of_the_shifts": "The blank only adds HfO₂ to HfO₂, which should shift nothing, yet its vacuum step lies 0.26 ± 0.05 V from that of the stack with no layer, for an unknown cause. So the zero of these shifts is unsure by about that much, and those from the blank were mostly more negative than the measured ones. This layer's mean shift is negative from the blank and positive from the stack with no layer, so the calculation doesn't show which way it moves a threshold.", "threshold_shift_of_all_cells_V": {"mean": -0.096, "standard_error": 0.076, "cells": 128, "mean_from_the_stack_with_no_layer": 0.169}, "r2SCAN": {"vacuum_step_hafnia_less_silica_eV": -0.789, "slab_gap_eV": 3.742, "highest_filled_state_shares": {"O": 0.91, "Si": 0.0, "Hf": 0.09, "Ga": 0.0, "Eu": 0.0}, "lowest_empty_state_shares": {"O": 0.3, "Si": 0.01, "Hf": 0.41, "Ga": 0.28, "Eu": 0.01}, "threshold_shift_V": -0.886, "largest_force_left_eV_per_angstrom": 0.132, "dopants": {"Eu": {"effective_coordination_number": 5.3, "oxygen_bond_angstrom": 2.309, "share_of_its_oxygens_on_Si": 0.9, "share_of_its_oxygens_on_Hf": 0.1}, "Ga": {"effective_coordination_number": 3.97, "oxygen_bond_angstrom": 1.885, "share_of_its_oxygens_on_Si": 0.46, "share_of_its_oxygens_on_Hf": 0.71}}, "Si_O_Si_bridges": 38, "oxygens_on_one_Si": 21, "O_O_bonds": 0}, "structure_from_the_learned_potentials": {"cell_angstrom": [10.5, 10.5, 29.0], "elements": "O O O Si O O O Si Si Si O O O O Si O O O O O O O O O O Si Si O O O Si Si O Si O O Si O O O Si Si Si O Si O O Si O O O O O O O O Si O Si O O Si Si O Si O Si Si O Si O O O Hf O O Hf O O Hf O O O Hf O O Hf Hf Hf O O Hf Hf O O O Hf Hf O O O O O O O Hf O Hf Hf Hf O O O O O O O Hf O O Hf O O Hf O Hf O O O Hf Hf O Hf O O O O O O O O Hf Hf O O O O Ga Ga Ga O O O Ga O O Ga Eu Ga O O Eu O O", "tags": "10011101101011011000001010011010111000100000101001110010001011000011011122122111111212222111221121222212211112121222111122112111111121211222212111111111111111111111", "positions_angstrom": [[8.743, 8.368, 11.534], [8.244, 7.063, 5.235], [1.873, 1.411, 7.054], [6.943, 2.822, 14.838], [1.627, 3.637, 12.019], [2.166, 5.965, 10.208], [1.326, 9.439, 7.323], [6.278, 7.466, 13.273], [0.005, 3.016, 9.474], [7.905, 9.722, 8.53], [8.096, 0.47, 11.85], [9.821, 8.393, 6.513], [4.702, 8.232, 17.999], [5.909, 3.139, 13.674], [4.308, 3.884, 6.443], [9.574, 9.391, 13.842], [6.022, 3.025, 9.976], [9.495, 9.501, 8.86], [7.973, 9.884, 5.319], [5.726, 4.216, 5.72], [7.394, 2.097, 5.587], [3.8, 10.243, 7.548], [0.041, 1.827, 13.244], [7.485, 3.846, 7.636], [7.632, 5.775, 9.658], [7.238, 3.66, 6.023], [0.405, 1.994, 6.803], [1.544, 3.49, 9.549], [8.169, 3.765, 11.96], [1.698, 5.361, 7.79], [2.284, 0.74, 16.278], [2.68, 9.256, 8.171], [3.866, 4.027, 10.636], [2.088, 9.917, 11.299], [10.3, 2.129, 10.843], [7.784, 0.582, 7.649], [1.443, 4.853, 6.259], [3.001, 4.612, 5.749], [2.358, 5.886, 12.866], [8.394, 4.509, 5.245], [8.338, 4.94, 8.494], [3.43, 1.327, 7.444], [1.965, 6.646, 8.729], [0.536, 7.417, 8.786], [10.063, 8.648, 12.484], [4.382, 4.26, 8.047], [9.545, 4.3, 9.492], [0.031, 8.687, 7.916], [7.431, 8.528, 7.492], [2.395, 9.691, 9.718], [3.034, 9.022, 12.2], [0.116, 7.137, 12.614], [0.649, 3.451, 6.166], [0.347, 5.81, 5.456], [7.056, 9.616, 9.894], [4.195, 2.248, 6.356], [9.213, 5.822, 5.771], [9.158, 5.789, 7.398], [1.019, 6.035, 13.831], [9.852, 1.128, 5.923], [7.758, 4.239, 15.365], [1.028, 2.117, 11.99], [8.248, 0.815, 6.095], [3.086, 7.684, 8.11], [8.273, 8.459, 6.076], [10.147, 2.132, 8.199], [2.284, 4.407, 10.708], [4.609, 3.244, 9.32], [3.798, 1.894, 8.916], [7.542, 9.533, 11.449], [0.53, 9.597, 11.619], [6.729, 6.223, 12.294], [9.21, 1.056, 21.49], [5.287, 9.893, 22.19], [7.225, 7.135, 14.617], [4.013, 2.75, 23.388], [5.486, 6.214, 21.878], [7.246, 9.086, 17.992], [9.55, 7.974, 21.16], [3.49, 4.33, 19.366], [10.053, 5.187, 13.782], [10.038, 4.988, 17.369], [9.1, 10.344, 16.547], [2.906, 7.776, 23.134], [4.843, 5.147, 15.545], [1.118, 4.426, 21.695], [5.38, 2.68, 21.848], [7.84, 1.014, 23.026], [0.449, 6.423, 21.678], [6.282, 9.262, 20.272], [10.153, 5.915, 19.707], [3.338, 1.081, 19.43], [2.666, 4.429, 22.997], [3.467, 9.731, 23.583], [9.017, 3.877, 21.214], [7.224, 6.828, 20.76], [0.048, 2.625, 21.954], [9.99, 1.065, 18.07], [6.085, 8.162, 22.679], [6.935, 6.001, 23.375], [3.872, 4.334, 21.352], [6.4, 4.399, 21.471], [9.626, 10.102, 19.457], [8.8, 9.535, 22.988], [1.212, 8.371, 22.225], [8.062, 8.425, 16.199], [3.499, 10.19, 16.102], [3.231, 4.169, 16.099], [9.112, 4.277, 19.218], [8.061, 7.635, 22.549], [6.566, 9.568, 15.469], [9.209, 2.684, 23.507], [8.184, 1.896, 14.228], [1.535, 2.759, 23.56], [1.636, 6.185, 23.439], [1.19, 0.768, 22.019], [10.212, 2.633, 19.222], [6.417, 7.417, 19.011], [1.698, 7.473, 14.614], [4.835, 6.243, 19.609], [10.297, 9.864, 21.426], [3.94, 7.804, 21.476], [4.96, 0.745, 18.212], [9.975, 4.194, 15.597], [6.224, 0.071, 23.765], [6.178, 2.568, 18.12], [1.708, 7.754, 17.766], [2.356, 2.746, 19.719], [4.985, 2.643, 19.82], [3.215, 7.861, 19.378], [9.741, 0.628, 14.864], [1.434, 4.919, 15.185], [7.972, 4.327, 22.873], [6.325, 2.138, 16.149], [6.503, 0.952, 21.461], [2.105, 6.303, 20.004], [2.338, 4.989, 17.746], [6.734, 2.766, 23.356], [9.365, 6.06, 22.885], [3.89, 0.954, 21.512], [4.091, 6.042, 23.397], [5.259, 9.808, 16.867], [2.765, 1.15, 23.158], [7.301, 4.154, 18.481], [2.748, 9.71, 19.797], [9.893, 7.705, 16.219], [4.777, 7.358, 13.781], [3.098, 7.552, 13.232], [7.601, 10.275, 19.46], [6.547, 5.702, 15.741], [2.643, 2.227, 15.753], [1.685, 0.829, 17.83], [6.471, 8.886, 12.479], [1.053, 8.378, 16.11], [1.101, 10.32, 15.522], [4.389, 3.592, 17.668], [8.688, 2.091, 12.32], [8.812, 5.842, 11.552], [0.911, 6.1, 18.315], [7.83, 1.369, 18.595], [2.168, 1.031, 11.665], [5.996, 4.156, 11.818], [10.134, 2.264, 16.192], [7.137, 6.724, 17.184]]}, "structure_after_r2SCAN": {"cell_angstrom": [10.5, 10.5, 29.0], "elements": "O O O Si O O O Si Si Si O O O O Si O O O O O O O O O O Si Si O O O Si Si O Si O O Si O O O Si Si Si O Si O O Si O O O O O O O O Si O Si O O Si Si O Si O Si Si O Si O O O Hf O O Hf O O Hf O O O Hf O O Hf Hf Hf O O Hf Hf O O O Hf Hf O O O O O O O Hf O Hf Hf Hf O O O O O O O Hf O O Hf O O Hf O Hf O O O Hf Hf O Hf O O O O O O O O Hf Hf O O O O Ga Ga Ga O O O Ga O O Ga Eu Ga O O Eu O O", "tags": "10011101101011011000001010011010111000100000101001110010001011000011011122122111111212222111221121222212211112121222111122112111111121211222212111111111111111111111", "positions_angstrom": [[8.805, 8.497, 11.532], [8.244, 7.063, 5.235], [1.873, 1.411, 7.054], [7.003, 2.926, 14.802], [1.634, 3.713, 11.997], [2.182, 5.979, 10.199], [1.326, 9.439, 7.323], [6.368, 7.579, 13.278], [0.019, 3.029, 9.461], [7.905, 9.722, 8.53], [8.1, 0.583, 11.77], [9.821, 8.393, 6.513], [4.792, 8.456, 17.94], [5.968, 3.23, 13.636], [4.308, 3.884, 6.443], [9.603, 9.525, 13.844], [6.051, 3.036, 9.94], [9.495, 9.501, 8.86], [7.973, 9.884, 5.319], [5.726, 4.216, 5.72], [7.394, 2.097, 5.587], [3.8, 10.243, 7.548], [0.111, 1.902, 13.242], [7.485, 3.846, 7.636], [7.614, 5.757, 9.66], [7.238, 3.66, 6.023], [0.405, 1.994, 6.803], [1.56, 3.5, 9.524], [8.244, 3.847, 11.951], [1.698, 5.361, 7.79], [2.37, 0.94, 16.206], [2.68, 9.256, 8.171], [3.875, 4.028, 10.608], [2.147, 10.012, 11.283], [10.329, 2.164, 10.841], [7.784, 0.582, 7.649], [1.443, 4.853, 6.259], [3.001, 4.612, 5.749], [2.432, 5.996, 12.841], [8.394, 4.509, 5.245], [8.338, 4.94, 8.494], [3.43, 1.327, 7.444], [1.965, 6.646, 8.729], [0.536, 7.417, 8.786], [10.114, 8.787, 12.493], [4.382, 4.26, 8.047], [9.569, 4.315, 9.46], [0.031, 8.687, 7.916], [7.431, 8.528, 7.492], [2.392, 9.724, 9.705], [3.115, 9.131, 12.174], [0.206, 7.293, 12.622], [0.649, 3.451, 6.166], [0.347, 5.81, 5.456], [7.056, 9.633, 9.89], [4.195, 2.248, 6.356], [9.213, 5.822, 5.771], [9.158, 5.789, 7.398], [1.101, 6.172, 13.814], [9.852, 1.128, 5.923], [7.851, 4.333, 15.312], [1.072, 2.178, 11.974], [8.248, 0.815, 6.095], [3.086, 7.684, 8.11], [8.273, 8.459, 6.076], [10.147, 2.132, 8.199], [2.304, 4.421, 10.674], [4.624, 3.234, 9.312], [3.798, 1.894, 8.916], [7.574, 9.626, 11.438], [0.588, 9.739, 11.644], [6.844, 6.366, 12.28], [9.297, 1.264, 21.403], [5.374, 10.101, 22.104], [7.334, 7.261, 14.605], [4.1, 2.958, 23.302], [5.573, 6.422, 21.791], [7.336, 9.271, 17.934], [9.64, 8.189, 21.082], [3.564, 4.524, 19.302], [10.132, 5.318, 13.736], [10.124, 5.144, 17.298], [9.204, 10.486, 16.533], [2.993, 7.984, 23.048], [4.956, 5.273, 15.532], [1.205, 4.634, 21.608], [5.467, 2.888, 21.761], [7.927, 1.222, 22.939], [0.535, 6.631, 21.591], [6.371, 9.457, 20.211], [10.227, 6.11, 19.631], [3.43, 1.284, 19.358], [2.753, 4.637, 22.911], [3.554, 9.939, 23.496], [9.104, 4.08, 21.131], [7.306, 7.033, 20.676], [0.134, 2.833, 21.868], [10.076, 1.267, 18.017], [6.172, 8.37, 22.593], [7.022, 6.209, 23.289], [3.959, 4.542, 21.266], [6.487, 4.607, 21.384], [9.739, 10.314, 19.385], [8.887, 9.743, 22.902], [1.298, 8.579, 22.138], [8.161, 8.581, 16.168], [3.616, 10.424, 16.059], [3.315, 4.341, 16.046], [9.176, 4.482, 19.148], [8.148, 7.843, 22.463], [6.675, 9.7, 15.423], [9.296, 2.892, 23.421], [8.23, 1.971, 14.202], [1.622, 2.967, 23.473], [1.723, 6.393, 23.352], [1.277, 0.976, 21.933], [10.279, 2.851, 19.128], [6.491, 7.623, 18.948], [1.797, 7.61, 14.59], [4.914, 6.45, 19.532], [10.384, 10.072, 21.34], [4.027, 8.012, 21.39], [5.084, 0.911, 18.203], [10.052, 4.331, 15.552], [6.31, 0.279, 23.679], [6.248, 2.741, 18.065], [1.818, 7.953, 17.714], [2.446, 2.938, 19.678], [5.077, 2.864, 19.748], [3.303, 8.069, 19.307], [9.801, 0.762, 14.852], [1.496, 5.058, 15.146], [8.059, 4.535, 22.786], [6.378, 2.244, 16.114], [6.59, 1.16, 21.375], [2.193, 6.506, 19.935], [2.435, 5.191, 17.674], [6.82, 2.974, 23.269], [9.452, 6.268, 22.799], [3.976, 1.162, 21.425], [4.178, 6.25, 23.31], [5.37, 10.018, 16.809], [2.852, 1.358, 23.072], [7.386, 4.322, 18.358], [2.837, 9.919, 19.709], [9.994, 7.863, 16.179], [4.863, 7.446, 13.774], [3.186, 7.664, 13.216], [7.691, 10.48, 19.394], [6.67, 5.821, 15.742], [2.694, 2.425, 15.655], [1.766, 1.047, 17.755], [6.527, 9.005, 12.494], [1.151, 8.565, 16.066], [1.198, 10.499, 15.451], [4.412, 3.697, 17.605], [8.724, 2.164, 12.312], [8.944, 5.933, 11.549], [0.994, 6.299, 18.248], [7.916, 1.572, 18.512], [2.242, 1.132, 11.613], [6.045, 4.294, 11.764], [10.188, 2.414, 16.142], [7.249, 6.899, 17.158]]}, "run_times": ["melt and quench of 2 cells with the learned potential PET-MAD, 64 runs (164 atoms): 3,142 to 5,667 s each on 4 vCPUs (AMD EPYC).", "r²SCAN relaxation in VASP, 128 runs (164 atoms): 1,102 to 7,473 s each on 16 vCPUs (AMD EPYC, Intel Xeon).", "HSE06 single point in VASP, 4 runs (164 atoms): 1,458 to 1,995 s each on 16 vCPUs (AMD EPYC, Intel Xeon)."]}